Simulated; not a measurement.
{"formula": "Li2NpSnBr8", "space_group": "P-1", "property": "relaxed structure and formation energy", "method": {"name": "r²SCAN+U (U = 1 eV on Np)", "program": "dft", "known_error": "On 18 oxides and halides of Np and Pu in our tests, each left out of the fit of its elements' energies, it missed measured formation enthalpies by 0.04 eV per atom on average, but, partly against estimated enthalpies, it put some halides 0.05 to 0.27 too low."}, "notes": ["A learned potential took the relaxation's first steps, and DFT finished it. No distortion of lower symmetry was looked for, except any that an order of spins or orbitals brings, so the crystal may be unstable against one.", "The values with spin–orbit coupling rest on a further run, with no atom moved and the spins started along c. All the others leave it out.", "The hull is built from a list of measured and predicted phases of these elements, in the same method. Most of those were relaxed by a learned potential and then loosely by DFT, which in a few left the potential's cell as it was.", "The energies of the metals with a U, and of O₂, F₂ and Cl₂, each have a shift that is fitted to measured formation enthalpies.", "In our tests on halides, partly against estimated enthalpies, the method favoured trivalent Np too much, by up to 0.25 eV per atom, which bears on the energy above the hull.", "A label such as Br1 counts that element's sites, in the structure's order.", "The formation energy is relative to bcc Li, Np's fitted energy, grey Sn and solid Br₂.", "Our list of phases has no other structure of this formula, so none was compared.", "The moments on neptunium are the spins alone, without the orbital moment, which opposes the spin and is usually as large or larger. The real moments on neptunium, and their order, may be quite different, or they may vanish.", "Neptunium has no stable isotope, so this crystal is radioactive.", "The formation energy isn't corrected for spin–orbit coupling.", "In our tests on NpO₂ and PuO₂, the gap in r²SCAN+U was 0.9 to 1.4 eV too narrow (against the measured gaps in McCleskey et al., J. Appl. Phys. 113, 013515, 2013).", "r²SCAN+U can choose the wrong magnetic order, or give one to a crystal that really has none."], "caution": "Some of these results are doubtful; see the notes after them.", "structure": {"cell": {"a": 6.894, "b": 7.022, "c": 8.729, "alpha": 72.54, "beta": 89.72, "gamma": 78.07}, "sites": [["Li", "2i", 0.4582, 0.3528, 0.6752], ["Np", "1a", 0, 0, 0], ["Sn", "1b", 0, 0, 0.5], ["Br", "2i", 0.105, 0.2512, 0.7053], ["Br", "2i", 0.119, 0.2273, 0.1778], ["Br", "2i", 0.3724, 0.7529, 0.0456], ["Br", "2i", 0.3987, 0.7365, 0.5639]], "relaxed_in": "r²SCAN+U (U = 1 eV on Np)", "before_relaxation": {"source": "a calculated one from the Alexandria database", "space_group": "P-1", "cell": {"a": 7.005, "b": 7.234, "c": 8.802, "alpha": 72.79, "beta": 89.72, "gamma": 77.89}, "sites": [["Li", "2i", 0.4583, 0.352, 0.6737], ["Np", "1a", 0, 0, 0], ["Sn", "1b", 0, 0, 0.5], ["Br", "2i", 0.1169, 0.235, 0.7093], ["Br", "2i", 0.122, 0.2155, 0.1798], ["Br", "2i", 0.3622, 0.7483, 0.052], ["Br", "2i", 0.3889, 0.7292, 0.5638]]}}, "values": {"formation_energy_eV_per_atom": -1.442, "energy_above_hull_meV_per_atom": 66, "band_gap_eV": 1.05, "gap_is_direct": false, "least_direct_gap_eV": 1.07, "density_g_per_cm3": 4.26, "volume_Å3_per_atom": 32.81, "magnetic_order": "ferromagnetic", "kind_of_order_is_decided_in_this_method": false, "net_moment_μB_per_formula_unit": 3.0, "band_gap_with_spin_orbit_eV": 1.02, "dimensions_of_bonding": 3, "is_polar": false, "nearest_neighbours_Å": {"Li–Br": 2.5, "Np–Br": 2.74, "Sn–Br": 2.93}, "neighbours": {"Li": "4 Br at 2.50 to 2.67 Å [LiBr₄ tetrahedron, angles 99 to 126°]", "Np": "6 Br (2 at 2.74, 2 at 2.77 and 2 at 2.84 Å) [NpBr₆ octahedron, angles 87 to 93°]", "Sn": "6 Br (2 at 2.93, 2 at 2.99 and 2 at 3.05 Å) [SnBr₆ octahedron, angles 79 to 101°]", "Br1": "1 Li at 2.67 Å, 1 Np at 2.84 Å and 1 Sn at 3.05 Å", "Br2": "1 Np at 2.77 Å and 1 Sn at 2.99 Å", "Br3": "1 Li at 2.54 Å and 1 Np at 2.74 Å", "Br4": "2 Li at 2.50 and 2.52 Å (81° apart) and 1 Sn at 2.93 Å"}, "shortest_distances_of_other_pairs_Å": {"Li–Li": 3.26}, "lowest_mixture_of_other_formulas": [{"formula": "Li2SnBr6", "space_group": "P-31m", "share_of_atoms": 0.375, "formation_energy_eV_per_atom": -1.214, "structure_is_by_analogy": true}, {"formula": "NpBr3", "space_group": "P6_3/m", "share_of_atoms": 0.333, "formation_energy_eV_per_atom": -1.975, "structure_is_from": "the Materials Project"}, {"formula": "LiBr", "space_group": "P6_3mc", "share_of_atoms": 0.167, "formation_energy_eV_per_atom": -1.743, "structure_is_from": "the Materials Project"}, {"formula": "SnBr2", "space_group": "Pnma", "share_of_atoms": 0.125, "formation_energy_eV_per_atom": -0.831, "structure_is_from": "the Materials Project"}], "energy_above_that_mixture_meV_per_atom": 66}, "notes_on_the_results": {"notes": ["Another state ties with parallel spins, which are shown by convention.", "The lowest orders that were compared lie within 1 meV per magnetic atom of each other, so in this method the crystal would order only below about 10 K, if at all, unless other pairs of spins couple more strongly.", "Through its 4 Br, Li shares an edge with 1 Li, and corners with 2 Np and 3 Sn. Through its 6 Br, Np shares edges with 2 Sn, and corners with 4 Li. Through its 6 Br, Sn shares edges with 2 Np, and corners with 6 Li.", "The LiBr in the mixture lies 7 meV per atom below its usual form, which is in space group Fm-3m (COD 9008664).", "The magnetic order is undecided, since the lowest states are too close to rank with confidence.", "The gap depends on the order: in r²SCAN+U and on the same k-points, another state, with opposed spins and no net moment, has a gap that is 0.06 eV wider.", "Occupations of the f shells' natural orbitals, out of 1 for each spin, with U = 1 eV on Np: Np, majority 1.00 × 3, 0.19, 0.17, 0.14, 0.00 and minority 0.10 × 2, 0.08, 0.03, 0.02 × 2, 0.00. These 5f orbitals are found without spin–orbit coupling, which would mix them, so the real states are combinations of them.", "The electrons with a U may settle in several states, and this is the lowest that a search found in this cell.", "The band gap is indirect, from the zone-boundary point k = (0.5, 0, −0.5) to the zone-boundary point k = (0.5, 0, 0). Both edges of the gap belong to the majority spin. The least direct gap within one spin lies at the zone-boundary point k = (0.5, 0, −0.5). Here k is in the reciprocal axes of the conventional cell."]}, "run_times": {"relaxation_and_ground_state": ["The learned potential PET-OMat, first guess at the structure, which DFT may not use (12 atoms): 10 s on 4 vCPUs (AMD EPYC).", "r²SCAN+U single point, 12 runs (12 atoms): from 35 s (18 k-points, spin-polarised, light settings) to 2.4 min (24 k-points, spin-polarised) on 4 vCPUs (Intel Xeon), summing to 11 min.", "r²SCAN+U single point, 10 runs (spin-polarised): from 11 s (24 atoms, 12 k-points, light settings) to 2.4 min (12 atoms, 120 k-points) on 16 vCPUs, summing to 10 min.", "r²SCAN+U search for the lowest filling of the orbitals, 2 runs (12 atoms, 8 k-points, spin-polarised, light settings): 34 s to 3.6 min each on 4 vCPUs (Intel Xeon).", "r²SCAN+U relaxation (12 atoms, 24 k-points, spin-polarised, 8 steps): 1.7 min on 16 vCPUs (Intel Xeon).", "r²SCAN+U single point with band energies, 3 runs (12 atoms, spin-polarised): from 25 s (18 k-points, bands at 15 k-points) to 87 s (120 k-points, bands at 107 k-points) on 16 vCPUs (Intel Xeon), summing to 3.2 min.", "r²SCAN+U+SOC single point with band energies (12 atoms, 18 k-points, bands at 15 k-points): 91 s on 16 vCPUs (Intel Xeon).", "Together these used 5.5 vCPU-hours."]}}